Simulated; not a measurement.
{"formula": "Te", "space_group": "P3_121", "property": "a dopant's or impurity's charge states, levels and formation energy", "of": {"defect": "B on Te's site"}, "series": ["Guests on Te's site in Te (P3_121)", "B on Te's site in different crystals"], "results": {"r²SCAN+rVV10": {"method": {"name": "r²SCAN+rVV10 supercell at one k-point, searched from several starting structures in PBEsol, corrected for its size, and set against HSE06's band edges, with the energies of the states that are stable or nearly so from a larger supercell of 117 atoms at four k-points", "program": "VASP 6.6.1 for the supercells and the alignment of the band edges, and our DFT code for the host's permittivities, gap in HSE06 and competing phases, with our own scripts for the search, the relaxations and the size correction", "known_error": "As it's run here, against 16 measured levels of s and p elements on a site (12 in Si or Ge), this method was 0.09 eV off on average, or 7% of the gap (34% at worst), where guessing mid-gap is 31% off. That passed our mark. It gave no value for 2 more. For impurities of all sorts it missed our pass mark in Ge, since it lacked over a fifth of the levels and it often mistook the change from one guest to another: 29 levels were 24% of the gap off on average, and mostly too high. The tests of the method as it's run here weren't blind: the calculation, and our rules for which values count, were refined after results on those cases had been seen, though nothing was fitted to them. Formation energies were checked only for 8 interstitial 3d metals in Si, and were 0.43 eV (16%) from measured ones on average, and mostly too low.", "formation_energies": "They are VASP's, all raised by 0.03 eV, which is our DFT code's difference from it on single points at a charge of −1, each with its own elements. That is because VASP's PAW files here are lighter."}, "values": {"host_band_gap_in_HSE06_eV": 0.61, "stable_charges": [-1, -3], "further_charges_may_be_stable": true, "transition_levels": [{"charges": "-1/-3", "above_valence_band_eV": 0.41, "below_conduction_band_eV": 0.2}], "formation_energy_with_fermi_level_at_valence_band_top_eV": {"-1": 2.65, "-2": 3.36, "-3": 3.48}, "formation_energy_with_fermi_level_in_mid_gap_eV": 2.34, "growth_for_these_energies": {"favours_the_defect": "most", "chemical_potentials_from_elements_at_0_K_eV": {"B": 0.0, "Te": 0.0}, "in_equilibrium_with": ["elemental B"]}}, "bader_charges": {"method": "Bader's partition of r²SCAN+rVV10's density in our DFT code, on VASP's structures and spins, in units of e. They are usually much smaller than formal charges.", "by_the_cell's_charge": {"−1": {"guest": -0.11, "atom_that_it_replaces": 0.02, "nearest_neighbours": [{"element": "Te", "count": 3, "mean_charge": -0.03, "in_the_perfect_crystal": -0.01}]}, "−3": {"guest": -0.08, "atom_that_it_replaces": 0.02, "nearest_neighbours": [{"element": "Te", "count": 4, "mean_charge": -0.01, "in_the_perfect_crystal": 0.0}]}}}, "second_code": {"method": "Our DFT code repeated the stable states in r²SCAN+rVV10 as single points on VASP's structures and spins, with its own PAW files and its own energies of the elements. It then searched each for a lower electronic state, with the spin free and the atoms held. The structures, the band edges, any change in a larger supercell and any hydrogen-like estimate are taken from the first calculation, so those aren't checked.", "levels_above_valence_band": {"(−1/−3)": {"VASP_eV": 0.41, "dft_eV": 0.43, "difference_as_percent_of_the_gap": 2.8}}, "formation_energy_from_the_elements_in_mid_gap": {"VASP_eV": 2.32, "dft_eV": 2.35, "difference_as_percent": 1.2}, "search_by_charge": {"−1": "It found no state more than 0.05 eV lower.", "−3": "It found no state more than 0.05 eV lower."}}}, "HSE06": {"method": {"name": "HSE06 supercell at one k-point, with the atoms relaxed from where r²SCAN+rVV10 left them after a search in PBEsol, and corrected for its size, with r²SCAN+rVV10's changes of energy in a larger supercell of 117 atoms at four k-points", "program": "Our DFT code, after the semilocal runs in VASP 6.6.1, with our own scripts for the search, the relaxations and the size correction", "known_error": "As it's run here, against 18 measured levels of s and p elements on a site (13 in Si or Ge), this method was 0.08 eV off on average, or 9% of the gap (36% at worst), and mostly too high, where guessing mid-gap is 32% off. That passed our mark. For impurities of all sorts it missed our pass mark in Ge, since it lacked over a fifth of the levels and it often mistook the change from one guest to another: 30 levels were 24% of the gap off on average, and mostly too high. The tests of the method as it's run here weren't blind: the calculation, and our rules for which values count, were refined after results on those cases had been seen, though nothing was fitted to them."}, "values": {"host_band_gap_eV": 0.61, "stable_charges": null, "transition_levels": [{"charges": "0/-1", "above_valence_band_eV": null, "below_conduction_band_eV": null}, {"charges": "-1/-3", "above_valence_band_eV": 0.39, "below_conduction_band_eV": 0.22}]}}, "DD-RSH-CAM": {"method": {"name": "DD-RSH-CAM supercell at one k-point, with the atoms relaxed from where r²SCAN+rVV10 left them after a search in PBEsol, and corrected for its size, with r²SCAN+rVV10's changes of energy in a larger supercell of 117 atoms at four k-points", "program": "Our DFT code, after the semilocal runs in VASP 6.6.1, with our own scripts for the search, the relaxations and the size correction", "known_error": "As it's run here, against 16 measured levels of s and p elements on a site (13 in Si or Ge), this method was 0.10 eV off on average, or 10% of the gap (42% at worst), and mostly too high, where guessing mid-gap is 31% off. That passed our mark. It gave no value for 2 more. For impurities of all sorts it missed our pass mark in Ge, since it lacked over a fifth of the levels and it often mistook the change from one guest to another: 30 levels were 23% of the gap off on average, and mostly too high. The tests of the method as it's run here weren't blind: the calculation, and our rules for which values count, were refined after results on those cases had been seen, though nothing was fitted to them."}, "values": {"host_band_gap_eV": 0.41, "stable_charges": null, "transition_levels": [{"charges": "0/-1", "above_valence_band_eV": null, "below_conduction_band_eV": null}, {"charges": "-1/-3", "above_valence_band_eV": 0.29, "below_conduction_band_eV": 0.13}]}}}, "agreement": "This defect has no settled list of stable charges in HSE06 or DD-RSH-CAM, so the functionals aren't compared on those, or on whether it has donor or acceptor levels. The one level that can be compared is (−1/−3): r²SCAN+rVV10, HSE06 and DD-RSH-CAM put it 67%, 64% and 71% of the way up their gaps, and differ by 7% of the gap. Levels that aren't settled in HSE06 and DD-RSH-CAM are left out of this comparison, and may differ more. These results aren't independent: the hybrids start from r²SCAN+rVV10's structures and spins, or from each other's, and try no other charge, and r²SCAN+rVV10 takes HSE06's band edges.", "formation_energy_from_the_elements_in_mid_gap": {"about": "The guest comes from its element at 0 K, and any atom that it replaces returns to its own, so no compound limits their chemical potentials. The Fermi level is in the middle of HSE06's gap, and each method has its own lowest charge there. The elements have r²SCAN's structures and magnetic orders in each method, but for weak moments and moves worth under 0.05 eV, and any change that r²SCAN found in a larger supercell is added in each. Unless it's noted otherwise, the r²SCAN and rev-vdW-DF2 values are VASP's, shifted by our DFT code's difference from it on single points in r²SCAN. The HSE06 value comes from the same code and supercells as its levels, with no dispersion forces. The rev-vdW-DF2 value comes from single points in VASP on r²SCAN's structures and spins, at each charge within 0.5 eV of the lowest in r²SCAN. HSE06's and rev-vdW-DF2's formation energies haven't been checked against measurements.", "r²SCAN+rVV10": {"program": "VASP, shifted towards our DFT code", "charge": -1, "energy_eV": 2.35}, "HSE06": {"no_value": "It isn't settled in this method."}, "rev-vdW-DF2": {"program": "VASP, shifted towards our DFT code", "charge": -1, "energy_eV": 2.46}, "agreement": {"on_the_sign": "they agree", "spread_eV": 0.11, "spread_as_percent_of_the_mean_size": 5}}, "explaining_quantities": {"about": "These are for the first supercell, and the charges that came out stable, except those whose energy is only an estimate. Each functional relaxes from the last one's structure, and stops once it's predicted to gain under 8 meV more (16 in r²SCAN, after its first step), so distances may be a few hundredths of an Å off its own minimum, or still the last one's. One k-point can split bonds that should be equal, by as much as 6% for a soft centre in a narrow gap, and so a splitting of that size doesn't show a real distortion. A guest's move off its site may be false too. Orbitals are Kohn–Sham ones at the supercell's one k-point, which misses the band edges, and count from that functional's own valence-band top with no correction for the cell's charge, so they aren't transition levels. The nearest atoms needn't all be bonded.", "host_band_edges_on_r²SCAN+rVV10's_structure_with_the_mean_potentials_aligned": {"r²SCAN+rVV10": {"valence_band_top_eV": 0.0, "conduction_band_bottom_eV": 0.29}, "HSE06": {"valence_band_top_eV": -0.22, "conduction_band_bottom_eV": 0.39}}, "host_static_permittivity_in_r²SCAN_principal_values": [36.9, 36.9, 52.2], "r²SCAN+rVV10": {"moments_and_shares": "within VASP's atomic spheres", "nearest_atoms_of_the_replaced_atom_Å": {"Te": [2.82, 2.87, 3.46, 3.48, 3.5, 3.51]}, "by_charge": {"-1": {"nearest_atoms_Å": {"Te": [2.13, 2.14, 2.31, 3.68, 3.76, 3.8]}, "guest_off_its_site_Å": 1.15, "largest_move_of_a_host_atom_Å": 0.75, "the_cell's_moment_μB": 0, "highest_filled_orbital": {"eV": -0.33, "percent_on_the_guest": 1}, "lowest_empty_orbital": {"eV": 0.49, "percent_on_the_guest": 4}}, "-3": {"nearest_atoms_Å": {"Te": [2.27, 2.27, 2.29, 2.35, 3.74, 3.86]}, "guest_off_its_site_Å": 1.11, "largest_move_of_a_host_atom_Å": 1.83, "the_cell's_moment_μB": 0, "highest_filled_orbital": {"eV": -0.11, "percent_on_the_guest": 0}, "lowest_empty_orbital": {"eV": 0.67, "percent_on_the_guest": 0}}}}, "HSE06": {"moments_and_shares": "Hirshfeld's and Voronoi's, in our DFT code", "nearest_atoms_of_the_replaced_atom_Å": {"Te": [2.79, 2.83]}, "by_charge": {"-1": {"is_settled": false, "nearest_atoms_Å": {"Te": [2.11, 2.14, 2.31]}, "guest_off_its_site_Å": 1.13, "largest_move_of_a_host_atom_Å": 0.77, "the_cell's_moment_μB": 0, "highest_filled_orbital": {"eV": -0.33, "percent_on_the_guest": 2}, "lowest_empty_orbital": {"eV": 0.91, "percent_on_the_guest": 6}}, "-3": {"is_settled": false, "nearest_atoms_Å": {"Te": [2.25, 2.26, 2.27, 2.31]}, "guest_off_its_site_Å": 1.11, "largest_move_of_a_host_atom_Å": 1.81, "the_cell's_moment_μB": 0, "highest_filled_orbital": {"eV": -0.09, "percent_on_the_guest": 1}, "lowest_empty_orbital": {"eV": 1.14, "percent_on_the_guest": 1}}}}, "DD-RSH-CAM": {"moments_and_shares": "Hirshfeld's and Voronoi's, in our DFT code", "nearest_atoms_of_the_replaced_atom_Å": {"Te": [2.81, 2.86, 3.47, 3.49, 3.51, 3.51]}, "by_charge": {"-1": {"is_settled": false, "nearest_atoms_Å": {"Te": [2.13, 2.15, 2.3, 3.67, 3.76, 3.81]}, "guest_off_its_site_Å": 1.15, "largest_move_of_a_host_atom_Å": 0.76, "the_cell's_moment_μB": 0, "highest_filled_orbital": {"eV": -0.34, "percent_on_the_guest": 2}, "lowest_empty_orbital": {"eV": 0.66, "percent_on_the_guest": 5}}, "-3": {"is_settled": false, "nearest_atoms_Å": {"Te": [2.26, 2.27, 2.28, 2.34, 3.71, 3.87]}, "guest_off_its_site_Å": 1.1, "largest_move_of_a_host_atom_Å": 1.83, "the_cell's_moment_μB": 0, "highest_filled_orbital": {"eV": -0.11, "percent_on_the_guest": 1}, "lowest_empty_orbital": {"eV": 0.86, "percent_on_the_guest": 1}}}}}, "structure": {"host": {"relaxed_in": "r²SCAN+rVV10", "relaxed_by": "our DFT code", "cell": {"a": 4.472, "c": 5.946}, "sites": [["Te", "3a", 0.2642, 0, "1/3"]], "starting_structure": "a measured one from the Crystallography Open Database"}, "defect_in_r²SCAN+rVV10": {"supercell_vectors_Å": [[-13.417, 0.0, 0.0], [-6.708, -11.619, 0.0], [-6.708, 3.873, 11.891]], "the_16_nearest_atoms_from_the_guest_by_charge_Å": {"-1": [["Te", -0.43, 0.24, 2.07], ["Te", -0.84, -1.49, -1.3], ["Te", 0.93, 1.77, -1.14], ["Te", -0.99, 0.41, -3.52], ["Te", -1.52, 3.39, 0.58], ["Te", -3.7, -0.68, 0.57], ["Te", 3.44, -1.73, -1.35], ["Te", -3.25, 2.22, -1.39], ["Te", 2.82, 3.07, 0.61], ["Te", 3.51, 0.31, 2.52], ["Te", 1.2, -3.46, 2.51], ["Te", 3.47, 0.34, -3.38], ["Te", -1.57, -4.61, 0.53], ["Te", -1.05, -1.74, 4.54], ["Te", 1.29, -3.48, -3.43], ["Te", 1.2, 4.25, 2.56]], "-3": [["Te", -1.89, 0.69, 1.04], ["Te", -0.14, -2.24, 0.37], ["Te", -0.42, 1.11, -1.96], ["Te", 1.98, 0.83, 0.95], ["Te", -2.14, -1.13, -2.86], ["Te", 1.93, -1.44, 3.02], ["Te", 1.41, 3.52, -0.95], ["Te", 2.19, -1.24, -3.02], ["Te", 3.84, -0.19, -1.02], ["Te", -2.29, -1.22, 3.11], ["Te", -0.17, 2.53, 3.18], ["Te", 1.68, -3.89, -1.05], ["Te", -0.18, 4.63, 1.07], ["Te", -2.83, 3.81, -0.83], ["Te", -5.0, -0.16, -0.94], ["Te", -0.54, -0.16, 5.11]]}}}, "notes": {"on all the methods": ["Charges from −1 to −3 were calculated, in a supercell of 54 atoms whose images lie 13.4 Å apart. There, at one mean-value k-point, away from Γ, VASP relaxed 52 defect structures with PBEsol, and then, with r²SCAN+rVV10, the best at each charge that the defect held. A relaxation stops, often at its first step in the second functional, once it is predicted to gain under 4 meV more in the first or 8 meV in the second (16 after its first step), and that gain is counted. One that runs out of steps may have up to 50 meV left. The size correction (after Kumagai and Oba) uses a static permittivity of 37 to 52 by axis. Across a direct gap of only 0.37 eV that permittivity may be too large, and so the correction too small. It may also be unconverged. Of the structures in PBEsol, 36 began from random distortions, at charges of −1, −2 and −3. Where PBEsol left other forms near the best there, the lowest few were relaxed in r²SCAN+rVV10 too. Last, two in PBEsol began from the best structure of a nearby charge. That stage, with its finds carried to nearby charges, lowered the first supercell's own state by 0.08 eV at −3.", "Only the nearest neighbours are listed, so longer bonds may be left out.", "Every value leaves out spin–orbit coupling, which in r²SCAN+rVV10 narrows the host's gap by 0.18 eV (56%).", "The host was relaxed with its symmetry kept. On a coarser k-mesh that both codes took, VASP's gap with the supercell's PAW files differs from our DFT code's in HSE06 by −0.056 eV (−9.1%), and in DD-RSH-CAM by −0.037 eV (−9.0%). The conduction-band bottom is set by our DFT code's gap, so depths below it from VASP's cells would change by as much against VASP's own.", "DD-RSH-CAM's share of exact exchange comes from the electronic permittivity in r²SCAN, and wasn't made self-consistent. Fitted to the screening in the random-phase approximation on r²SCAN's bands, its inverse range is 1.17 Å⁻¹.", "Spin–orbit coupling closes the host's gap in r²SCAN, or nearly does, and may invert its bands, so that gap's change may understate how far the edges move.", "The search can still miss a lower structure. In 91 settled defects of a random sample, twelve further random starting structures at each charge that they held lowered the least energy at some Fermi level by over 0.1 eV in 11, in r²SCAN's first supercell. The median of those falls was 0.4 eV (17% of the gap), and the largest 1.9 eV. Counting unstable charges too, 27 of 424 states fell by over 0.1 eV. This record's values include no such further random structures.", "At a charge of −3, the stage with random starts replaced the search's earlier state, for a gain of under 0.5 eV. That earlier state didn't go on to any larger supercell or hybrid, where it could be the lower. ", "To scale any error here, 0.1 eV is 16% of this crystal's gap in HSE06. The tests and other runs of ours that the methods' notes cite mostly used earlier builds of the programs."], "on r²SCAN+rVV10": ["Aligned by the mean electrostatic potential, HSE06's valence-band top lies 0.22 eV below r²SCAN+rVV10's, and its conduction-band bottom 0.10 eV above r²SCAN+rVV10's, whose gap is 0.29 eV with the supercell's settings. Unless it is said below, a deep level stays put while those edges move, so its depth changes by that edge's shift.", "With r²SCAN+rVV10, VASP also relaxed the states that are stable or nearly so in a larger supercell, of 117 atoms whose images lie 17.2 Å apart, and corrected them likewise. That changed their energies by +0.13 eV at −1, +0.09 eV at −2 and −0.04 eV at −3. In that cell they and the perfect crystal were last relaxed with four k-points in place of one, which by itself changed their energies by up to 0.03 eV, except that a state with a trapped or a widely spread carrier kept one, and takes that change from a state without it. The results include those changes, while the structures are the first cell's. Any other charge takes the change of the nearest one that was repeated. Counting from the valence-band top, the first cell alone gave (0/−1) shallow, under 0.01 eV from the valence-band top by a hydrogen-like model; (−1/−3) at 0.50 eV. Not all of that is settled. A still larger cell might move the formation energy by up to as much again, either way.", "The level (−1/−3) takes more than one electron at once (negative U), and there the charge −2 lies 0.30 eV higher.", "At a charge of −3, it has 4 Te at 2.27 to 2.35 Å, where Te had 2 Te at 2.85 Å (of which 1 Te is now 3.74 Å away), and lies 1.1 Å off the site, and one Te atom has moved 1.8 Å towards the defect's site. At a charge of −1, it has 3 Te at 2.13 to 2.31 Å, where Te had 2 Te at 2.85 Å, and lies 1.2 Å off the site, and one Te atom has moved 0.8 Å towards the defect's site.", "No run was made at a positive charge, since the search stops where PBEsol shows no level of the defect's own for more holes, so such a state isn't ruled out. That near the conduction-band bottom, and at so high a charge, (−1/−3) may not lie in the gap at all, given the error of the correction for the cell's size.", "No charge more positive than −1 was calculated. The defect may rearrange again to take more carriers, so which of those are stable isn't known.", "These numbers aren't settled, and are only for information. With the Fermi level at the valence-band top, the formation energy came out at 2.65 eV at a charge of 0. Counted from the valence-band top, the runs put the level (0/−1) at 0.00 eV.", "The chemical potentials rest on energies at 0 K in r²SCAN+rVV10, by our DFT code, of the elements, the host and any competing phases, each relaxed within its symmetry and searched for lower magnetic states in small cells. Those phases were picked from lists of known and predicted crystals by earlier calculations and learned potentials' estimates, so one may have been missed. Unmeasured cells that seem to be only the host with a little of the guest weren't counted."], "on HSE06": ["Our DFT code then relaxed the perfect cell and three of the defect's structures in HSE06, on the same lattice but without dispersion forces. The perfect cell's atoms moved by up to 0.03 Å, which gained 0.23 eV, and the defect's structures were given the same moves beforehand. The valence-band top and the gap of 0.61 eV are HSE06's by our DFT code for the crystal's own cell, whose atoms were relaxed likewise, but on a k-mesh and with its symmetry kept. That hardly changed the gap.", "The study in r²SCAN has these doubts. No charge more positive than −1 was calculated. The defect may rearrange again to take more carriers, so which of those are stable isn't known. The hybrid started only from its structures, so a level beside a charge of 0 isn't settled here either.", "At each structure's end our DFT code searched for a lower electronic state, with the net spin free. The atoms were held in that search, so it can miss a state that is lower only once they have moved. For the states that count it found none more than 0.03 eV lower.", "With r²SCAN+rVV10, VASP also relaxed the states that are stable or nearly so in a larger supercell, of 117 atoms whose images lie 17.2 Å apart, and corrected them likewise. That changed their energies by +0.13 eV at −1, +0.09 eV at −2 and −0.04 eV at −3. In that cell they and the perfect crystal were last relaxed with four k-points in place of one, which by itself changed their energies by up to 0.03 eV, except that a state with a trapped or a widely spread carrier kept one, and takes that change from a state without it. HSE06 wasn't run in that cell, and its energies at those charges are given the same changes. Any other charge takes the change of the nearest one that was repeated.", "As the Fermi level rises through the gap, the defect's charge seems to go from 0 to −1, then −3. (0/−1) is shallow: no supercell had that charge, and a hydrogen-like model with a calculated band mass of 0.23 free-electron masses binds it by under 0.01 eV. (−1/−3) lies 0.39 eV above the valence-band top and 0.22 eV below the conduction-band bottom. It takes more than one electron at once (negative U), and there the charge −2 lies 0.29 eV higher. No positive state was found to be stable in the gap.", "Counting from the valence-band top, the study from r²SCAN+rVV10's energies, in the same gap, has (0/−1) shallow, under 0.01 eV from the valence-band top by a hydrogen-like model; (−1/−3) at 0.41 eV. Not all of that study's levels are settled.", "At a charge of −3, it has 4 Te at 2.25 to 2.31 Å, where Te had 2 Te at 2.81 Å (of which 1 Te is now 3.67 Å away), and lies 1.1 Å off the site, and one Te atom has moved 1.8 Å towards the defect's site. At a charge of −1, it has 3 Te at 2.11 to 2.31 Å, where Te had 2 Te at 2.81 Å, and lies 1.1 Å off the site, and one Te atom has moved 0.8 Å towards the defect's site.", "The defect's own relaxation in HSE06 gained 0.05 eV at −1, 0.08 eV at −2 and 0.09 eV at −3.", "No run was made at a charge of 0, so a deeper state there isn't ruled out. No run was made at a positive charge, since the search stops where PBEsol shows no level of the defect's own for more holes, so such a state isn't ruled out. That near the conduction-band bottom, and at so high a charge, (−1/−3) may not lie in the gap at all, given the error of the correction for the cell's size."], "on DD-RSH-CAM": ["Our DFT code then relaxed the perfect cell and three of the defect's structures in DD-RSH-CAM, on the same lattice but without dispersion forces. The perfect cell's atoms moved by up to 0.01 Å, which gained 0.02 eV, and the defect's structures were given the same moves beforehand. The valence-band top and the gap of 0.41 eV are DD-RSH-CAM's by our DFT code for the crystal's own cell, whose atoms were relaxed likewise, but on a k-mesh and with its symmetry kept. That hardly changed the gap. DD-RSH-CAM's share of exact exchange falls from 100% at short range to 3% at long range, which is the inverse of the crystal's electronic permittivity, and is half way between at 0.4 Å.", "The study in r²SCAN has these doubts. No charge more positive than −1 was calculated. The defect may rearrange again to take more carriers, so which of those are stable isn't known. The hybrid started only from its structures, so a level beside a charge of 0 isn't settled here either.", "At each structure's end our DFT code searched for a lower electronic state, with the net spin free. The atoms were held in that search, so it can miss a state that is lower only once they have moved. For the states that count it found none more than 0.03 eV lower.", "With r²SCAN+rVV10, VASP also relaxed the states that are stable or nearly so in a larger supercell, of 117 atoms whose images lie 17.2 Å apart, and corrected them likewise. That changed their energies by +0.13 eV at −1, +0.09 eV at −2 and −0.04 eV at −3. In that cell they and the perfect crystal were last relaxed with four k-points in place of one, which by itself changed their energies by up to 0.03 eV, except that a state with a trapped or a widely spread carrier kept one, and takes that change from a state without it. DD-RSH-CAM wasn't run in that cell, and its energies at those charges are given the same changes. Any other charge takes the change of the nearest one that was repeated.", "As the Fermi level rises through the gap, the defect's charge seems to go from 0 to −1, then −3. (0/−1) is shallow: no supercell had that charge, and a hydrogen-like model with a calculated band mass of 0.23 free-electron masses binds it by under 0.01 eV. (−1/−3) lies 0.29 eV above the valence-band top and 0.13 eV below the conduction-band bottom. It takes more than one electron at once (negative U), and there the charge −2 lies 0.22 eV higher. No positive state was found to be stable in the gap.", "Counting from the valence-band top, the study from r²SCAN+rVV10's energies, in HSE06's gap of 0.6 eV, has (0/−1) shallow, under 0.01 eV from the valence-band top by a hydrogen-like model; (−1/−3) at 0.41 eV. That puts (−1/−3) 0.20 eV below HSE06's conduction-band bottom. Not all of that study's levels are settled.", "At a charge of −3, it has 4 Te at 2.26 to 2.34 Å, where Te had 2 Te at 2.84 Å (of which 1 Te is now 3.71 Å away), and lies 1.1 Å off the site, and one Te atom has moved 1.8 Å towards the defect's site. At a charge of −1, it has 3 Te at 2.13 to 2.30 Å, where Te had 2 Te at 2.84 Å, and lies 1.2 Å off the site, and one Te atom has moved 0.8 Å towards the defect's site.", "The defect's own relaxation in DD-RSH-CAM gained 0.03 eV at −1, 0.04 eV at −2 and 0.02 eV at −3.", "No run was made at a charge of 0, so a deeper state there isn't ruled out. No run was made at a positive charge, since the search stops where PBEsol shows no level of the defect's own for more holes, so such a state isn't ruled out. That near the conduction-band bottom, and at so high a charge, (−1/−3) may not lie in the gap at all, given the error of the correction for the cell's size."]}, "run_times": ["HSE06 single point, with a search for lower states, in our DFT code (54 atoms): 311 s on 8 vCPUs (AMD EPYC).", "HSE06 relaxation, with a search for lower states, in our DFT code, 4 runs (54 atoms): 326 to 769 s each on 8 vCPUs (AMD EPYC, Intel Xeon).", "HSE06 band edges of the host in our DFT code (3 atoms): 9 s on 16 vCPUs (AMD EPYC).", "HSE06 relaxation of the host's own cell in our DFT code (3 atoms): 12 s on 8 vCPUs (AMD EPYC).", "HSE06 band edges of the host in our DFT code (3 atoms): 63 s on 8 vCPUs (Intel Xeon).", "DD-RSH-CAM single point, with a search for lower states, in our DFT code (54 atoms): 309 s on 8 vCPUs (AMD EPYC).", "DD-RSH-CAM relaxation, with a search for lower states, in our DFT code, 4 runs (54 atoms): 249 to 734 s each on 8 vCPUs (AMD EPYC, Intel Xeon).", "DD-RSH-CAM band edges of the host in our DFT code (3 atoms): 8 s on 16 vCPUs (AMD EPYC).", "DD-RSH-CAM relaxation of the host's own cell in our DFT code (3 atoms): 31 s on 8 vCPUs (Intel Xeon).", "DD-RSH-CAM band edges of the host in our DFT code (3 atoms): 37 s on 8 vCPUs (AMD EPYC).", "HSE06 single point of a reference in our DFT code, 2 runs (3 to 12 atoms): 18 to 22 s each on 8 vCPUs (AMD EPYC).", "r²SCAN+rVV10 single point, with a search for lower states, in our DFT code, 3 runs (54 atoms): 47 to 115 s each on 8 vCPUs (AMD EPYC, Intel Xeon).", "r²SCAN+rVV10 single point of a reference in our DFT code, 2 runs (3 to 12 atoms): 5 to 11 s each on 8 vCPUs (Intel Xeon)."]}